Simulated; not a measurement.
{"formula": "Li3IrF7", "space_group": "Cm", "property": "refractive index and optical absorption", "method": {"name": "r²SCAN by independent particles, moved to HSE06's gap, without excitons, local fields, phonons or spin–orbit coupling", "program": "dft", "known_error": "We have no test on magnets, and in our tests on 54 other crystals with direct gaps over 1.2 eV, it missed the refractive index measured below the gap by 3% on average."}, "notes": ["Spin–orbit coupling, which is left out, may change the gap and this spectrum.", "The onsets share the error of HSE06's gap. In our one test on a magnet of a 4d or 5d metal HSE06's gap was about 2 eV wider than the measured one, and in 44 magnetic insulators of 3d metals it missed by 0.7 eV on average.", "Coordinates of k are in the reciprocal axes of the conventional cell.", "The remaining notes are on the crystal's structure and ground state.", "The magnetic orders were compared without spin–orbit coupling, which is strong on Ir, and can change which is lowest.", "r²SCAN can choose the wrong magnetic order, or give one to a crystal that really has none."], "caution": "Some of these results are doubtful; see the notes after them.", "structure": {"cell": {"a": 6.892, "b": 7.31, "c": 5.612, "beta": 107.6}, "sites": [["Li", "2a", 0, 0, 0], ["Li", "4b", 0.1032, 0.2244, 0.4172], ["Ir", "2a", 0.4762, 0, 0.8252], ["F", "2a", 0.021, 0, 0.3202], ["F", "2a", 0.2073, 0, 0.8553], ["F", "2a", 0.7393, 0, 0.7727], ["F", "4b", 0.0531, 0.3078, 0.0766], ["F", "4b", 0.3992, 0.1907, 0.5658]], "relaxed_in": "r²SCAN", "starting_structure": "a calculated one from the Alexandria database"}, "values": {"refractive_index_at_long_wavelengths": 1.53, "electronic_permittivity": 2.34, "refractive_index_at_589_nm": 1.64, "refractive_index_at_589_nm_by_polarisation": {"nearly perpendicular to the ab plane": 1.54, "at 6° from a": 1.69, "along b": 1.69}, "birefringence_at_long_wavelengths": 0.04, "birefringence_at_589_nm": 0.155, "abbe_number": null, "onset_of_direct_absorption_at_1_per_μm_eV": 2.16, "onset_above_band_gap_eV": 0.04, "onset_of_direct_absorption_at_10_per_μm_eV": 2.31, "direct_absorption_at_589_nm_per_μm": 0, "efficiency_of_an_ideal_solar_cell_0.5_μm_thick_by_direct_absorption_percent": 6.6}, "ground_state": {"method": "r²SCAN", "program": "dft", "energy_above_hull_meV_per_atom": 67, "magnetic_order": "ferromagnetic", "kind_of_order_is_decided_in_this_method": false}, "notes_on_the_results": {"notes": ["Every transition is moved up by 1.63 eV, which makes the least direct gap 2.13 eV, as in HSE06. That is also its band gap, to within 0.02 eV.", "The transition across r²SCAN's least direct gap, at the zone-boundary point k = (0, 0, 0.5), is forbidden or nearly so: its Kane energy 2|p|²/m is under 0.01 eV. No transition at that point up to 3.0 eV higher has a mean Kane energy of 1 eV.", "Some polarisation reaches 1 per μm at 2.14 eV, and at 2.29 eV all of them do, a spread of 0.15 eV. The first polarisation lies along b and the last nearly perpendicular to the ab plane, 90° apart.", "Up to 9 eV, the mean ε₂, smoothed by 0.1 eV, has peaks of 0.61 at 2.3 eV, 1.2 at 6.0 eV and 0.82 at 7.5 eV.", "The mean index doesn't rise from 656 nm to 486, where it is 1.58 and 1.47, so it has no Abbe number.", "Sunlight (AM1.5G) offers 12.0 mA/cm² above the band gap of 2.12 eV, of which a film 500 nm thick on a mirror, with no reflection at its front, absorbs 4.0. With only the radiative loss of a perfect absorber with that gap, a film's efficiency would be 6.6%. That is as uncertain as the absorption near the edge.", "The shift exceeds the gap that it corrects, so the strength of the absorption near the edge is uncertain. Where that absorption is strong, the index is uncertain too, even at long wavelengths. In a magnet one shift for all transitions is crude, and those within an ion's own shell, which colour many such crystals, are missing. If p, d or f levels of Ir form a band edge, spin–orbit coupling mixes them, which can brighten a weak or forbidden transition, though not one that parity forbids, and can shrink the spread between polarisations.", "The remaining notes are on the crystal's structure and ground state.", "The magnetic order is undecided, since the lowest states are too close to rank with confidence.", "Without a U, the gap in r²SCAN of a compound with moments on an open d shell can be several times too narrow."]}, "run_times": {"this_property": ["HSE06 single point with band energies (11 atoms, 48 k-points, bands at 3 k-points, spin-polarised): 14 s on 16 vCPUs (AMD EPYC).", "r²SCAN single point with independent-particle optics (11 atoms, 288 k-points, 72-point k-mesh for the optics, 74 bands, k·p interpolation between the k-points, spin-polarised): 24 s on 16 vCPUs (Intel Xeon).", "r²SCAN single point with independent-particle optics (11 atoms, 288 k-points, 1 k-point for the optics, 20 empty bands, spin-polarised): 52 s on 16 vCPUs (Intel Xeon).", "Together these used 24 vCPU-minutes."]}}